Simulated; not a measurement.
{"formula": "SrCu2O4", "space_group": "I4_1/a", "property": "surface energy and band edges", "of": {"face": "(1 0 1)", "terminations": ["O, with O at 0.12 Å and Sr at 0.31 Å beneath it as cut", "O, with O at 0.77 Å and 3 Cu at 0.92 Å beneath it as cut"]}, "method": {"name": "r²SCAN on a slab", "program": "dft"}, "notes": ["The cut breaks 12.0 Sr–O (2.54 to 2.60 Å) and 6.0 Cu–O (1.83 Å) bonds per nm², for the two new faces together.", "The slab's two sides differ, so its energy and stress are their means, and any pair of numbers is in the order of the terminations.", "The slab is bare and stoichiometric. A learned potential (PET-OMat) chose its cut.", "The remaining notes are on the crystal's structure and ground state.", "In our tests on oxides and fluorides of Cu or Ag that is beyond divalent, the gap in r²SCAN was typically 45 to 65% narrower than HSE06's, which may itself be too wide."], "caution": "Some of these results are doubtful; see the notes after them.", "structure": {"origin_choice": 2, "cell": {"a": 5.954, "c": 9.464}, "sites": [["Sr", "4a", 0, 0.25, 0.125], ["Cu", "8d", 0, 0, 0.5], ["O", "16f", 0.1426, 0.0103, 0.3283]], "relaxed_in": "r²SCAN", "starting_structure": "a calculated one, made by putting other elements into a structure from the Materials Project or the Crystallography Open Database and relaxing it with the learned potential PET-OMat", "slab": {"atoms": 56, "thickness_A": 20.2, "surface_cell": {"a": 5.95, "b": 6.33, "gamma": 118.0}}}, "values": {"mean_surface_energy_J_per_m2": null, "ionisation_energy_eV": null, "electron_affinity_eV": null}, "ground_state": {"method": "r²SCAN", "program": "dft", "energy_above_hull_meV_per_atom": 0, "magnetic_order": "none"}, "notes_on_the_results": {"notes": ["As cut, the slab has an electric field inside, from a polar cut or from charge that passes between its sides, and it wasn't relaxed. Another termination of this face needn't have one. Such a field tilts a slab's levels, and makes its energy depend on its thickness. So its figures are unreliable, and none is given as a value."], "on_the_method": {"known_error": "None applies, since it gives no value."}}, "run_times": {"this_property": ["The learned potential PET-OMat, first guess at the structure, which DFT may not use (14 atoms): 8 s on 4 vCPUs (Intel Xeon).", "The learned potential PET-OMat, screening and relaxations of candidate slabs, 3 runs (at most 128 atoms): from 2.2 min (1 face) to 7.5 min (12 faces) on 16 vCPUs (Intel Xeon), summing to 12 min.", "r²SCAN relaxation in a fixed cell, 9 runs (cell with vacuum): from 50 s (84 atoms, 6 k-points, 4 steps) to 4.4 min (140 atoms, 18 k-points, 5 steps) on 16 vCPUs (AMD EPYC), summing to 23 min.", "r²SCAN single point, 25 runs: from 11 s (28 atoms, 40 k-points) to 9.5 min (112 atoms, 50 k-points, cell with vacuum) on 16 vCPUs (AMD EPYC), summing to 51 min.", "r²SCAN single point, 3 runs: from 12 s (14 atoms, 96 k-points) to 25 s (28 atoms, 96 k-points) on 4 vCPUs (AMD EPYC), summing to 50 s.", "r²SCAN single point with band energies, 4 runs (cell with vacuum): from 2.5 min (112 atoms, 15 k-points, bands at 17 k-points) to 9.3 min (140 atoms, 12 k-points, bands at 14 k-points) on 16 vCPUs (AMD EPYC), summing to 25 min.", "r²SCAN single point with band energies, 2 runs (14 atoms, bands at 1 k-point): 6 s (4×4×4 k-mesh) and 10 s (5×5×5 k-mesh) on 4 vCPUs (AMD EPYC).", "HSE06 single point with band energies (14 atoms, 5×5×5 k-mesh, bands at 1 k-point): 35 s on 16 vCPUs (AMD EPYC).", "HSE06 single point, 4 runs (84 atoms, cell with vacuum): from 45 min (6 k-points) to 2.9 h (8 k-points) on 32 vCPUs (AMD EPYC), summing to 5.2 h.", "Together these used 196 vCPU-hours.", "These runs were for 7 cuts of its faces together."]}}